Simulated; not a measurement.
{"formula": "Cu2InSn2", "space_group": "C2/c", "property": "plasma frequency and Fermi velocity", "method": {"name": "r²SCAN", "program": "The DFT code and BoltzTraP2 26.3.1", "known_error": "In our tests on 28 metals, its plasma frequencies missed the measured ones by 13% in the median and were mostly too high, most of all in the magnets Fe and FeSn, at 1.7 and 2.6 times the measured."}, "notes": ["BoltzTraP2 interpolated the bands from 6315 irreducible k-points. The sums over the Fermi surface are at 300 K, without spin–orbit coupling. The plasma frequency is Drude's, unscreened. All electrons are taken to have one mean free path λ, which isn't calculated. Correlations that make electrons heavier are left out.", "The remaining notes are on the crystal's structure and ground state.", "r²SCAN puts grey tin, the reference for Sn, about 0.1 eV per atom too far below white tin, the metal (against the real difference in Mehl et al., arXiv:2010.07168). So a metal's formation energy can be about 0.1 eV too high for each Sn atom, as our fit to measured intermetallics also finds, with a wide scatter. That changes its energy above the hull only where elemental Sn is a competing phase."], "values": {"plasma_frequency_eV": 5.48, "rms_fermi_velocity_1e5_m_per_s": 9.0, "resistivity_times_mean_free_path_1e-16_ohm_m2": 15.9, "lowest_plasma_frequency_eV": 5.38, "highest_plasma_frequency_eV": 5.57, "resistivity_times_mean_free_path_along_best_axis_1e-16_ohm_m2": 14.7, "resistivity_times_mean_free_path_along_worst_axis_1e-16_ohm_m2": 17.3}, "structure": {"cell": {"a": 11.489, "b": 6.748, "c": 6.631, "beta": 125.44}, "sites": [["Cu", "8f", 0.078, 0.2444, 0.48], ["In", "4e", 0, 0.6024, 0.25], ["Sn", "8f", 0.178, 0.0818, 0.2368]], "relaxed_in": "r²SCAN", "starting_structure": "a calculated one from the Alexandria database"}, "ground_state": {"method": "r²SCAN", "program": "dft", "energy_above_hull_meV_per_atom": 100, "magnetic_order": "none"}, "notes_on_the_results": {"notes": ["The plasma frequency is 5.57 eV along b, 5.49 along a and 5.38 normal to the ab plane, with a root mean square of 5.48. On their own k-mesh, these sums have 0.30 states per eV and atom at the Fermi level.", "The resistivity times λ is 14.7 × 10⁻¹⁶ Ω m² along b, 16.0 at 10° from the normal to the bc plane and 17.3 at 10° from c, with a harmonic mean of 15.9."]}, "run_times": {"this_property": ["r²SCAN single point with band energies, 14 runs (10 atoms, 6×6×6 k-mesh): from 10 s (bands at 100 k-points) to 50 s (bands at 1,263 k-points) on 16 vCPUs, summing to 7.0 min.", "BoltzTraP2, band interpolation and Boltzmann transport, 4 runs (10 atoms, 5 bands): from 12 s (744 irreducible k-points) to 28 s (2,112 irreducible k-points) on 4 vCPUs (AMD EPYC), summing to 66 s.", "BoltzTraP2, band interpolation and Boltzmann transport (10 atoms, 5 bands, 6,315 irreducible k-points): 78 s on 32 vCPUs (AMD EPYC).", "Together these used 2.6 vCPU-hours."]}}